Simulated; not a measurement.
{"step": "AlH2Cl* → AlHCl* + H*", "face": "RuAl(100)", "about": "Part of a network of reactions for the thermal atomic layer deposition of RuAl on itself. The slab was cut from the crystal at rev-vdW-DF2's lattice (a = 2.993 Å), and is 8.8 Å thick, with its lowest 57% of atoms held and Al outermost. In rev-vdW-DF2 it had the lowest surface energy of 8 endings of 5 low-index faces that aren't polar, each in its smallest cell, at chemical potentials midway between those of the film's equilibria with its two neighbouring solids. In rev-vdW-DF2's tests of this slab with Cl, CO and an adatom, a finer k-mesh than the energies' moved an energy of adsorption by up to 0.02 eV (0.9%), a wider cell (where the site was the same) by 0.02 eV (0.9%), and more held layers by 0.02 eV (1.2%), where the percentages are of those energies' mean size.", "method": "Plane-wave PAW DFT in our DFT code. rev-vdW-DF2 made the structures and vibrations, from starts that learned potentials proposed, and r²SCAN+rVV10, optB88-vdW and RPBE are single points on those structures. optB88-vdW is close kin to rev-vdW-DF2, so their agreement shows little, and RPBE has no dispersion, so it binds large fragments too weakly. A star marks what is adsorbed. Each fragment is alone in its cell on a clean face, where a film that grows is crowded and rough. Energies are electronic, with no zero-point energy unless they say so. The slab is Al48Ru36, with its lowest 48 atoms held, in a cell of 1.07 nm² by 25 Å, with a dipole correction. Its k-mesh is 2×2 shifted for structures and 3×3 for energies, which are extrapolated from a Gaussian smearing of 0.2 eV. Each energy had a search for lower electronic states. rev-vdW-DF2's also tested for a magnet, and the other methods have spin only where it found one. Wavenumbers are with the slab held still, so by the reduced mass the stretch of a bond to one of its atoms is too low, by up to about half where that atom is much the lighter. Reactants and products are each at their lowest found, and apart, from runs that aren't among those timed here. Free molecules and solids were relaxed in rev-vdW-DF2 too, in cells and meshes of their own, and each method has one cutoff for them and the slab. Atoms count as bonded within 1.22 times the sum of their covalent radii plus 0.1 Å, and hollows of different stacking aren't told apart.", "search": "The learned potential PET-MAD began 18 scans and 40 guesses with the bonds half made, and refined the lowest, which it also tried at 24 other places. Another learned potential climbed from 32 copies of the lowest tops. DFT tried 3 of the lowest paths, and a lower one may exist. Moves between sites and conformers are taken to be faster than the step. One calculator jumped between all these structures, which is the likely cause of any warning on its trajectory's energy.", "known_errors": ["Against 15 barriers of small molecules on Ru, Rh, Ir and NiAl, derived from measurements (three are those of functionals that match molecular beams, one of them RPBE), the mean absolute error was 0.41 eV (46% of the mean size) in rev-vdW-DF2, 0.50 (55%) in r²SCAN+rVV10, 0.35 (39%) in optB88-vdW and 0.16 (18%) in RPBE. On average rev-vdW-DF2 put the 7 from the gas 0.56 eV (77%) too low, the 5 splittings on the surface 0.29 eV (31%) too low and the 3 recombinations 0.28 eV (22%) too high. In rev-vdW-DF2, 29 differences between them of over 0.2 eV (0.87 on average) were 58% off, and 86% had the right sign. So rev-vdW-DF2 missed our pass mark (0.2 eV and 25%, with differences under 50% off and 85% right in sign). RPBE met it. Trends between faces are barely tested. No measured case had a halogen, a precursor or a large ligand, or was on Mo or a silicide.", "In all 26 whole reactions that were checked against tabulated enthalpies (of metal halides, carbonyls and RuO₄), all four methods put the way from the gaseous precursor to the film too far uphill, by a mean 1.6 to 1.9 eV a molecule (47% to 57% of the mean size). Their spread doesn't show this error, and how it's shared among the steps is unknown.", "A random 162 steps were searched again on PET-MAD alone, about three times as hard and from another seed. In rev-vdW-DF2 its top was over 0.1 eV lower (about 14% of a typical barrier) in 24, and that much higher in 11. Only 10 of the lower ones were converged saddles that lead to the products, and those were at most 0.5 eV lower.", "As a test of the program alone, VASP made r²SCAN+rVV10 single points on the same structures for 1099 steps of smaller fragments without spin. Its barriers differed from our DFT code's by a mean 0.004 eV (0.6% of their mean size), and by at most 0.03."], "outcome": "The top is a saddle that was converged on DFT's forces, with a negative curvature along its mode. DFT relaxations from its two sides gave the structures before and after it. Those could stop at 0.05 eV/Å, so either may be a shelf and no true minimum.", "top_above_the_reactants_eV": {"rev-vdW-DF2": 0.96, "r²SCAN+rVV10": 1.28, "optB88-vdW": 0.94, "RPBE": 0.97, "range": "0.34 eV, 33% of their mean size (0.34 eV without RPBE)"}, "top_above_the_free_molecule_eV": {"rev-vdW-DF2": -1.47, "r²SCAN+rVV10": -1.42, "optB88-vdW": -1.47, "RPBE": -0.97, "range": "0.50 eV, 38% of their mean size (0.05 eV without RPBE)", "signs": "agree"}, "reaction_energy_eV": {"rev-vdW-DF2": 0.55, "r²SCAN+rVV10": 0.92, "optB88-vdW": 0.5, "RPBE": 0.54, "range": "0.42 eV, 67% of their mean size (0.42 eV without RPBE)", "signs": "agree"}, "rates": {"about": "By transition-state theory, at kT/h over the highest in free energy of the top and the two sides, with no tunnelling, diffusion or count of equivalent paths. Where two fragments meet, a constant is per site, and is to be multiplied by both coverages. The adsorbate's atoms vibrate harmonically on a rigid slab, with imaginary modes and those under 50 cm⁻¹ raised to that, which understates the entropy of what is loosely bound.", "°C": [200, 300, 400], "forward": {"rev-vdW-DF2_zero_point_change_to_the_top_eV": -0.09, "rev-vdW-DF2_prefactor_over_the_top_at_300_°C_per_s": "8.9e+12", "log10_rate_constant_per_s": {"rev-vdW-DF2": [3.6, 5.3, 6.5], "r²SCAN+rVV10": [0.2, 2.5, 4.1], "optB88-vdW": [3.8, 5.5, 6.6], "RPBE": [3.5, 5.2, 6.4], "range": [3.6, 3.0, 2.5], "range_without_RPBE": [3.6, 3.0, 2.5]}}, "backward": {"rev-vdW-DF2_zero_point_change_to_the_top_eV": -0.05, "rev-vdW-DF2_prefactor_over_the_top_at_300_°C_per_s": "5.2e+12", "log10_rate_constant_per_s": {"rev-vdW-DF2": [8.8, 9.5, 10.0], "r²SCAN+rVV10": [9.4, 10.0, 10.4], "optB88-vdW": [8.5, 9.2, 9.8], "RPBE": [8.6, 9.3, 9.8], "range": [0.9, 0.8, 0.6], "range_without_RPBE": [0.9, 0.8, 0.6]}}, "from_the_gas": {"about": "Of an ideal gas that is trapped at every collision, and then either leaves or takes this step, on 15 sites a nm².", "collisions_per_site_and_s_at_10_Pa": [10000.0, 9100.0, 8400.0], "log10_chance_per_collision": {"rev-vdW-DF2": [0.0, 0.0, 0.0], "r²SCAN+rVV10": [0.0, 0.0, 0.0], "optB88-vdW": [0.0, 0.0, 0.0], "RPBE": [0.0, 0.0, 0.0], "range": [0.0, 0.0, 0.0], "range_without_RPBE": [0.0, 0.0, 0.0]}}}, "in_rev-vdW-DF2": {"apart": {"AlH2Cl*": "Al to 4 Al and 1 Ru; H to 1 Al (×2)", "AlHCl*": "Al to 4 Al and 1 Ru; Cl to 1 Al; H to 1 Al", "H*": "H to 1 Al"}, "along_the_path": {"before": {"eV_against_the_top_on_the_structures_mesh": -0.74, "parting_Al1–H3_Å": 1.83, "bonded": "Al to 4 Al and 1 Ru; Cl to 1 Al; H to 1 Al (×2)"}, "top": {"eV_against_the_top_on_the_structures_mesh": 0.0, "parting_Al1–H3_Å": 3.7, "bonded": "Al to 4 Al and 1 Ru; Cl to 1 Al; H to 1 Al (×2)"}, "after": {"eV_against_the_top_on_the_structures_mesh": -0.34, "parting_Al1–H3_Å": 4.84, "bonded": "Al to 4 Al and 1 Ru; Cl to 1 Al; H to 1 Al (×2)"}}, "at_the_top": {"bonds_to_the_slab_Å": {"Al1–Al(s)": [2.57, 2.64, 2.95, 3.01], "Al1–Ru(s)": [2.82], "Cl2–Al(s)": [2.38], "H3–Al(s)": [1.75], "H4–Al(s)": [1.76]}, "own_bonds_Å": {"Al1–Cl2": 2.37, "Al1–H4": 1.74}, "bader_charge_e": -1.67, "bader_charges_e": {"Al1": 0.87, "Cl2": -0.9, "H3": -0.78, "H4": -0.86}, "work_function_eV": {"clean": 3.36, "with_it": 4.16}, "d_band_centre_of_the_bonded_atoms_when_clean_eV": -1.24, "largest_move_of_a_slab_atom_Å": 0.24, "wavenumbers_cm-1": "263i 81 106 142 188 226 322 605 653 1196 1253 1289", "structure_Å": "Al1 0.00 0.00 1.78; Cl2 -0.12 2.24 2.53; H3 3.68 -0.25 1.51; H4 -1.74 -0.13 1.86; Ru(s) 0.17 0.33 -1.02; Al(s) -2.06 -0.09 0.13; Al(s) 0.66 -1.86 0.12; Al(s) -0.28 2.46 0.17; Al(s) 2.40 0.64 0.08; Al(s) 4.60 -0.86 0.14"}}, "notes": ["No barrier was sought between the gas and its adsorbed state."], "run_times": ["a search for a fragment's poses with the learned potential PET-MAD (88 atoms): 103 s on 16 vCPUs (AMD EPYC).", "a search for a step's saddles with the learned potential PET-MAD (88 atoms): 374 s on 16 vCPUs (AMD EPYC).", "rev-vdW-DF2 search for a saddle and its ends in our DFT code, with the learned potential PET-MAD choosing the steps, 2 runs (88 atoms): 398 to 999 s each on 16 vCPUs (AMD EPYC, Intel Xeon).", "rev-vdW-DF2 relaxation of a slab in our DFT code (84 atoms): 28 s on 16 vCPUs (AMD EPYC).", "rev-vdW-DF2 single point on a slab in our DFT code, with a search for lower electronic states, 3 runs (84 to 88 atoms): 19 to 333 s each on 16 vCPUs (AMD EPYC).", "r²SCAN+rVV10 single point on a slab in our DFT code, with a search for lower electronic states, 2 runs (84 to 88 atoms): 89 to 193 s each on 16 vCPUs (AMD EPYC).", "optB88-vdW single point on a slab in our DFT code, with a search for lower electronic states, 2 runs (84 to 88 atoms): 42 to 66 s each on 16 vCPUs (AMD EPYC).", "RPBE single point on a slab in our DFT code, with a search for lower electronic states, 2 runs (84 to 88 atoms): 21 to 51 s each on 16 vCPUs (AMD EPYC).", "searches for saddles and their ends with a learned potential, and not DFT (88 atoms): 22 s on one shared H100.", "rev-vdW-DF2 force constants of an adsorbate by finite differences in our DFT code (88 atoms): 296 s on 16 vCPUs (AMD EPYC)."]}